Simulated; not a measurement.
{"formula": "Sc3TiCu4", "space_group": "P4/mmm", "property": "a calculation that gave no result", "of": {"calculation": "magnetocrystalline anisotropy", "settings": {"functional": "r2SCAN", "self-consistent": false}}, "method": {"name": "magnetocrystalline anisotropy, for the crystal as relaxed in r²SCAN", "program": "dft"}, "notes": ["The remaining notes are on the crystal's structure and ground state.", "r²SCAN can give a metal moments that are too large, or that the real one lacks, and can choose the wrong order."], "structure": {"cell": {"a": 3.19, "c": 12.793}, "sites": [["Sc", "1a", 0, 0, 0], ["Sc", "2g", 0, 0, 0.2572], ["Ti", "1b", 0, 0, 0.5], ["Cu", "2h", 0.5, 0.5, 0.1273], ["Cu", "2h", 0.5, 0.5, 0.3896]], "relaxed_in": "r²SCAN", "starting_structure": "a calculated one from the Alexandria database"}, "ground_state": {"method": "r²SCAN", "program": "dft", "energy_above_hull_meV_per_atom": 29, "magnetic_order": "antiferromagnetic"}, "notes_on_the_results": {"notes": ["The anisotropy is not settled, since the spins' response to spin–orbit coupling could not be solved."]}, "run_times": {"this_calculation": ["r²SCAN single point with force-theorem magnetic anisotropy, stopped by an error (16 atoms, 162 k-points, spin-polarised): 48 s on 16 vCPUs (AMD EPYC)."]}}